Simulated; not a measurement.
{"material": "amorphous SiO₂/largely crystalline HfO₂ with an oxide layer of 75% U and 25% Te", "family": "dipole layers between amorphous silica and largely crystalline hafnia", "design": {"dopant": "Te", "codopant": "U", "share": 75}, "added_cations_1e14_per_cm2": {"Te": 1.81, "U": 5.44}, "method": "Learned potentials made this structure. NEP89 quenched the two films, and PET-MAD relaxed them, and then, with every mass set to 25 u, melted the middle of the stack at 5000 K, held it at 3200 K for 4.5 ps, cooled it to 1400 K in 9 ps and then to 100 K, and relaxed it. r²SCAN at 500 eV (PAW, Γ point, dipole correction) then relaxed it for up to 12 steps, towards 0.12 eV/Å. Atoms tagged 0 stayed where the potentials put them, and those tagged 2 moved as one body. The undoped stacks' and crystalline oxides' values were calculated beforehand in the DFT code, with the same PAW files. A threshold shift is the vacuum step of a blank, which is the same stack with a layer of HfO₂, less this stack's.", "check_against_measurements": "This method missed its check: for six elements, differences between mean shifts were 0.32 V off, where 0.25 was allowed and predicting no change gives 0.44. That supports a large change's direction, and not its size. The other quantities are unchecked. No measured shift was compared for Te. No measured shift was compared for U.", "limits": "There is no silicon channel, gate metal or fixed charge, and the layer was put at the interface by hand. The potentials have no explicit long-range electrostatics. PET-MAD's energies favour large dipoles more than r²SCAN's do, so it probably exaggerates differences between layers. The slab's free faces can set its gap. The melt's height is fixed by an assumed volume for each oxide, which the added thickness mostly repeats.", "note": "This is one small glass. Its step scatters from glass to glass by 0.6 to 1.2 V, depending on the layer, so only the mean of many is a prediction. A state's shares are as the DFT code divides it among the atoms, and another division would give other shares.", "zero_of_the_shifts": "The blank only adds HfO₂ to HfO₂, which should shift nothing, yet its vacuum step lies 0.26 ± 0.05 V from that of the stack with no layer, for an unknown cause. So the zero of these shifts is unsure by about that much, and those from the blank were mostly more negative than the measured ones.", "threshold_shift_of_all_cells_V": {"mean": -0.305, "standard_error": 0.071, "cells": 121, "mean_from_the_stack_with_no_layer": -0.029}, "r2SCAN": {"vacuum_step_hafnia_less_silica_eV": -1.778, "slab_gap_eV": 1.423, "highest_filled_state_shares": {"Si": 0.04, "O": 0.95, "Hf": 0.01, "Te": 0.0, "U": 0.01}, "lowest_empty_state_shares": {"Si": 0.0, "O": 0.1, "Hf": 0.0, "Te": 0.0, "U": 0.89}, "threshold_shift_V": 0.817, "largest_force_left_eV_per_angstrom": 0.082, "dopants": {"Te": {"effective_coordination_number": 3.5, "oxygen_bond_angstrom": 1.956, "share_of_its_oxygens_on_Si": 0.0, "share_of_its_oxygens_on_Hf": 0.86}, "U": {"effective_coordination_number": 4.16, "oxygen_bond_angstrom": 1.989, "share_of_its_oxygens_on_Si": 0.31, "share_of_its_oxygens_on_Hf": 0.35}}, "Si_O_Si_bridges": 41, "oxygens_on_one_Si": 14, "O_O_bonds": 0}, "structure_from_the_learned_potentials": {"cell_angstrom": [10.5, 10.5, 30.0], "elements": "Si O Si O O Si Si O Si O O O O Si O Si O O O O Si O Si O O Si Si Si O O O O Si O O Si O O O Si O O O Si O Si O O O O O O O Si Si O O O O O O O Si Si Si O Si O O Si O O Hf Hf Hf Hf Hf O O O Hf Hf O Hf Hf O O O O O O Hf O O O O O O Hf Hf O Hf O O O O O O Hf O O O Hf O Hf O Hf Hf O O O O O Hf O Hf O O O O O Hf Hf O Hf Hf O O O O O O O O Te U O O O U O O O U O O O Te O O O O U O O O O U O O O O O U", "tags": "111100101001000000000101111000010101001010100010101100110001111111110011222122222111221121121212111112121112121222121121221212121221122121112122111111111111111111111111111111", "positions_angstrom": [[7.928, 5.201, 8.58], [1.114, 6.232, 19.265], [2.171, 0.187, 11.567], [5.408, 0.577, 15.753], [0.617, 8.298, 5.552], [5.634, 7.336, 8.232], [7.871, 5.117, 14.172], [6.863, 6.361, 8.682], [8.396, 10.076, 14.011], [8.092, 10.269, 7.628], [0.619, 5.64, 5.688], [5.057, 7.981, 9.616], [3.835, 1.949, 5.062], [0.667, 4.243, 6.518], [4.625, 6.351, 7.406], [8.202, 0.136, 6.034], [4.425, 3.103, 7.303], [7.179, 9.641, 5.222], [0.771, 4.534, 8.116], [8.822, 2.155, 8.262], [4.677, 1.736, 8.142], [6.414, 3.21, 16.885], [8.435, 2.931, 6.895], [2.826, 9.032, 8.857], [5.049, 8.453, 16.165], [1.965, 3.682, 15.841], [1.163, 7.253, 10.922], [1.352, 7.004, 6.148], [7.817, 1.752, 5.911], [5.42, 7.312, 5.06], [9.778, 3.491, 6.196], [9.665, 1.299, 12.241], [3.579, 0.453, 5.704], [7.563, 5.21, 12.553], [2.006, 3.444, 6.085], [3.632, 8.508, 10.165], [9.753, 10.49, 5.553], [1.272, 7.04, 7.781], [0.561, 5.944, 10.21], [5.799, 8.831, 5.626], [0.517, 8.455, 10.011], [2.869, 7.014, 5.599], [7.474, 0.11, 12.728], [7.788, 0.97, 8.677], [6.238, 1.427, 8.465], [0.658, 9.84, 6.05], [8.195, 4.526, 10.03], [2.009, 0.063, 5.495], [9.267, 6.04, 8.169], [0.725, 9.852, 7.659], [7.42, 2.619, 11.612], [5.064, 3.599, 13.496], [3.978, 0.544, 7.283], [3.627, 3.347, 5.907], [0.533, 8.631, 13.397], [1.357, 0.32, 10.147], [5.976, 8.555, 7.219], [4.214, 4.76, 5.308], [7.401, 4.099, 7.418], [0.693, 7.325, 12.453], [9.48, 9.021, 13.463], [4.061, 1.736, 9.625], [8.286, 4.094, 11.596], [0.32, 5.978, 8.622], [8.194, 1.124, 11.657], [2.782, 7.28, 10.819], [1.315, 9.568, 9.114], [9.049, 0.827, 14.785], [4.566, 9.791, 5.144], [4.319, 6.324, 5.804], [5.052, 8.368, 13.162], [0.811, 2.754, 15.175], [6.836, 4.432, 23.408], [9.424, 2.678, 24.507], [4.173, 9.681, 24.499], [2.424, 4.343, 19.352], [9.426, 9.678, 24.504], [8.277, 0.932, 24.932], [5.427, 6.179, 22.923], [2.705, 6.18, 23.119], [1.59, 4.432, 23.41], [5.065, 6.013, 20.81], [3.517, 9.749, 11.229], [10.399, 2.717, 20.789], [9.423, 6.177, 24.506], [5.467, 4.434, 24.883], [1.319, 7.958, 21.263], [4.436, 5.169, 16.437], [0.217, 7.933, 24.873], [8.954, 9.876, 19.291], [1.272, 4.435, 21.194], [1.59, 7.932, 23.403], [6.453, 5.376, 14.911], [8.275, 4.432, 24.934], [6.612, 2.746, 19.41], [0.216, 4.427, 24.88], [0.954, 8.16, 14.922], [8.678, 6.226, 19.52], [2.474, 7.91, 19.572], [2.604, 0.989, 19.551], [4.079, 0.945, 20.999], [6.839, 7.926, 23.404], [5.608, 7.997, 18.51], [2.703, 2.683, 23.123], [3.865, 4.456, 20.974], [3.05, 0.458, 17.413], [9.303, 1.02, 21.121], [0.178, 2.674, 22.924], [5.152, 2.809, 20.792], [7.957, 6.177, 23.113], [6.698, 8.072, 21.063], [5.424, 2.689, 22.923], [6.84, 0.931, 23.405], [2.702, 9.682, 23.111], [10.488, 9.808, 20.813], [5.466, 0.933, 24.871], [4.884, 9.933, 17.523], [5.172, 9.701, 20.801], [8.277, 7.924, 24.932], [9.049, 2.542, 18.986], [7.952, 2.683, 23.118], [3.026, 7.935, 24.93], [1.373, 0.896, 21.281], [4.173, 2.683, 24.509], [4.07, 7.877, 20.993], [1.587, 0.931, 23.405], [9.268, 4.345, 20.772], [3.026, 0.93, 24.93], [2.404, 8.15, 17.319], [0.175, 9.682, 22.919], [5.467, 7.932, 24.876], [9.784, 2.495, 13.9], [7.813, 1.092, 19.696], [3.026, 4.434, 24.94], [4.175, 6.182, 24.509], [10.35, 6.072, 20.818], [5.426, 9.677, 22.916], [8.049, 0.488, 10.181], [1.914, 4.206, 17.372], [6.4, 4.461, 21.396], [0.182, 6.176, 22.926], [1.26, 2.566, 19.344], [0.217, 0.926, 24.878], [7.949, 9.678, 23.122], [1.824, 9.718, 16.35], [0.179, 6.32, 16.215], [3.423, 3.099, 15.469], [8.08, 3.493, 14.523], [3.103, 9.817, 14.978], [4.559, 2.448, 11.578], [3.634, 6.19, 19.05], [4.34, 4.072, 10.88], [9.682, 3.844, 12.344], [7.949, 4.395, 18.536], [5.073, 1.022, 12.689], [3.761, 2.711, 19.204], [6.009, 5.354, 19.131], [8.015, 8.078, 19.515], [9.138, 5.946, 14.762], [3.786, 9.626, 19.286], [2.584, 1.656, 12.047], [7.307, 5.906, 17.268], [5.244, 9.714, 14.306], [7.266, 9.291, 14.845], [1.413, 5.216, 15.191], [9.552, 4.706, 17.416], [1.371, 9.858, 12.737], [5.253, 6.529, 17.357], [6.237, 10.425, 18.933], [1.282, 9.732, 19.298], [9.352, 8.024, 20.922], [6.594, 0.858, 21.307], [9.805, 7.556, 17.184], [5.57, 3.397, 15.261]]}, "structure_after_r2SCAN": {"cell_angstrom": [10.5, 10.5, 30.0], "elements": "Si O Si O O Si Si O Si O O O O Si O Si O O O O Si O Si O O Si Si Si O O O O Si O O Si O O O Si O O O Si O Si O O O O O O O Si Si O O O O O O O Si Si Si O Si O O Si O O Hf Hf Hf Hf Hf O O O Hf Hf O Hf Hf O O O O O O Hf O O O O O O Hf Hf O Hf O O O O O O Hf O O O Hf O Hf O Hf Hf O O O O O Hf O Hf O O O O O Hf Hf O Hf Hf O O O O O O O O Te U O O O U O O O U O O O Te O O O O U O O O O U O O O O O U", "tags": "111100101001000000000101111000010101001010100010101100110001111111110011222122222111221121121212111112121112121222121121221212121221122121112122111111111111111111111111111111", "positions_angstrom": [[7.971, 5.256, 8.48], [0.949, 6.951, 19.131], [2.206, 0.261, 11.496], [5.387, 1.214, 15.639], [0.617, 8.298, 5.552], [5.634, 7.336, 8.232], [8.113, 5.275, 13.97], [6.863, 6.361, 8.682], [8.54, 10.364, 14.063], [8.092, 10.269, 7.628], [0.619, 5.64, 5.688], [5.044, 7.956, 9.628], [3.835, 1.949, 5.062], [0.667, 4.243, 6.518], [4.625, 6.351, 7.406], [8.202, 0.136, 6.034], [4.425, 3.103, 7.303], [7.179, 9.641, 5.222], [0.771, 4.534, 8.116], [8.822, 2.155, 8.262], [4.677, 1.736, 8.142], [6.416, 3.772, 16.783], [8.435, 2.931, 6.895], [2.841, 9.041, 8.852], [5.048, 9.069, 16.046], [1.915, 4.175, 15.781], [1.113, 7.325, 10.894], [1.352, 7.004, 6.148], [7.817, 1.752, 5.911], [5.42, 7.312, 5.06], [9.778, 3.491, 6.196], [9.768, 1.382, 12.142], [3.579, 0.453, 5.704], [7.883, 5.378, 12.358], [2.006, 3.444, 6.085], [3.633, 8.53, 10.168], [9.753, 10.49, 5.553], [1.272, 7.04, 7.781], [0.488, 6.032, 10.173], [5.799, 8.831, 5.626], [0.516, 8.563, 10.014], [2.869, 7.014, 5.599], [7.54, 0.447, 12.848], [7.788, 0.97, 8.677], [6.238, 1.427, 8.465], [0.658, 9.84, 6.05], [8.396, 4.591, 9.884], [2.009, 0.063, 5.495], [9.281, 6.106, 8.016], [0.725, 9.852, 7.659], [7.615, 2.812, 11.54], [4.803, 3.943, 13.463], [3.978, 0.544, 7.283], [3.627, 3.347, 5.907], [0.497, 8.775, 13.296], [1.434, 0.418, 10.065], [5.976, 8.555, 7.219], [4.214, 4.76, 5.308], [7.401, 4.099, 7.418], [0.594, 7.427, 12.412], [9.444, 9.167, 13.467], [4.074, 1.867, 9.631], [8.553, 4.207, 11.437], [0.303, 5.99, 8.579], [8.268, 1.291, 11.62], [2.738, 7.342, 10.847], [1.346, 9.622, 9.094], [9.425, 1.023, 14.738], [4.566, 9.791, 5.144], [4.319, 6.324, 5.804], [5.325, 8.877, 13.183], [0.954, 3.045, 15.157], [6.456, 5.193, 23.266], [9.044, 3.44, 24.365], [3.793, 10.442, 24.358], [2.137, 5.082, 19.263], [9.046, 10.439, 24.362], [7.897, 1.693, 24.79], [5.047, 6.941, 22.782], [2.325, 6.942, 22.977], [1.21, 5.193, 23.269], [4.768, 6.785, 20.695], [3.543, 9.806, 11.206], [10.052, 3.455, 20.624], [9.043, 6.938, 24.364], [5.087, 5.196, 24.741], [0.94, 8.69, 21.087], [4.477, 5.901, 16.167], [-0.163, 8.695, 24.731], [8.549, 10.517, 19.195], [0.915, 5.182, 21.064], [1.21, 8.693, 23.261], [6.635, 5.499, 14.598], [7.895, 5.193, 24.793], [6.328, 3.56, 19.31], [-0.164, 5.188, 24.739], [1.072, 8.434, 14.801], [8.679, 7.115, 19.127], [2.204, 8.672, 19.418], [2.265, 1.735, 19.421], [3.707, 1.708, 20.901], [6.459, 8.688, 23.263], [5.091, 8.799, 18.452], [2.323, 3.445, 22.981], [3.545, 5.208, 20.82], [2.702, 1.19, 17.221], [8.935, 1.764, 20.923], [-0.202, 3.435, 22.783], [4.826, 3.549, 20.662], [7.577, 6.939, 22.971], [6.301, 8.805, 20.97], [5.044, 3.451, 22.782], [6.46, 1.693, 23.263], [2.322, 10.443, 22.97], [10.125, 10.523, 20.665], [5.086, 1.694, 24.73], [4.512, 10.583, 17.359], [4.824, 10.48, 20.662], [7.897, 8.686, 24.79], [8.76, 3.231, 18.793], [7.572, 3.444, 22.976], [2.646, 8.696, 24.788], [0.986, 1.649, 21.11], [3.793, 3.444, 24.367], [3.689, 8.623, 20.842], [1.207, 1.692, 23.263], [8.94, 5.136, 20.472], [2.646, 1.691, 24.789], [2.491, 8.981, 17.215], [-0.205, 10.444, 22.777], [5.087, 8.693, 24.734], [10.056, 2.681, 13.732], [7.443, 1.829, 19.5], [2.646, 5.196, 24.798], [3.795, 6.943, 24.367], [10.102, 6.874, 20.639], [5.046, 10.438, 22.774], [8.018, 0.54, 10.212], [1.689, 4.956, 17.207], [6.034, 5.21, 21.266], [-0.198, 6.938, 22.784], [0.938, 3.344, 19.196], [-0.163, 1.688, 24.737], [7.569, 10.44, 22.981], [1.708, 10.363, 16.093], [0.227, 6.708, 16.024], [3.433, 3.638, 15.697], [8.455, 3.717, 14.374], [3.141, 10.434, 14.918], [4.358, 2.777, 11.513], [3.433, 6.844, 18.856], [3.695, 4.288, 10.882], [9.979, 3.948, 12.131], [7.788, 5.119, 18.383], [5.171, 1.377, 12.458], [3.456, 3.432, 19.065], [5.991, 6.423, 19.111], [7.66, 8.748, 19.432], [9.227, 6.271, 14.622], [3.432, 10.452, 19.19], [2.565, 1.721, 12.067], [7.032, 6.428, 17.009], [5.403, 10.297, 14.233], [7.351, 9.814, 15.007], [1.403, 5.549, 14.905], [9.4, 5.343, 17.287], [1.346, 9.967, 12.631], [5.039, 7.268, 17.284], [5.854, 11.199, 18.739], [0.938, 10.429, 19.154], [8.939, 8.732, 20.889], [6.24, 1.612, 21.132], [9.934, 8.06, 16.88], [5.466, 3.892, 15.204]]}, "run_times": ["melt and quench of 2 cells with the learned potential PET-MAD, 64 runs (174 atoms): 2,227 to 6,177 s each on 4 vCPUs (AMD EPYC, Intel Xeon).", "r²SCAN relaxation, 127 runs (174 atoms): 573 to 6,241 s each on 16 vCPUs (AMD EPYC, Intel Xeon).", "HSE06 single point, 4 runs (174 atoms): 844 to 1,177 s each on 16 vCPUs (AMD EPYC)."]}